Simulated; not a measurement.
{"formula": "CoRu3Ir12", "space_group": "P4/mmm", "property": "Bader charges", "method": {"name": "r²SCAN, with Bader's analysis of the density", "program": "our DFT code", "known_error": "In our tests on over 100 crystals, our DFT code's and VASP's mean charges of an element differed by 0.01 e in the median, and by about 0.3 e at most, in perchlorates, where our DFT code's match a calculation with all the electrons."}, "notes": ["Sites are numbered by element in the order of the structure's list, and are given only where an element's atoms differ by 0.05 e or more.", "A Bader charge is not an oxidation state: in a salt it's usually smaller, and in an alloy it also counts how the atoms share the space.", "Our own script averages the atoms' charges, and gives any maximum of the density on a bond between two like atoms of a non-metal or metalloid to those atoms.", "Electrons between the atoms, as in an electride, count as an atom's unless the density has a maximum there.", "The values leave out spin–orbit coupling.", "The remaining notes are on the crystal's structure and ground state.", "r²SCAN puts the magnetic metals Cr, Fe and Co too low in energy beside many of their compounds, so one that has been made can seem unstable, most of all where that element is among its competing phases.", "r²SCAN can give a metal moments that are too large, or that the real one lacks, and can choose the wrong order."], "values": {"mean_charges_e": {"Co": 0.6, "Ru": 0.38, "Ir": -0.15}, "charges_of_unlike_sites_e": {"Ir1": -0.21, "Ir2": -0.13, "Ir3": -0.12, "Ir4": -0.17, "Ir5": -0.12}, "mean_basin_volumes_Å3": {"Co": 9.4, "Ru": 12.4, "Ir": 14.7}}, "structure": {"cell": {"a": 3.818, "c": 15.263}, "sites": [["Co", "1a", 0, 0, 0], ["Ru", "1b", 0, 0, 0.5], ["Ru", "2g", 0, 0, 0.2461], ["Ir", "1c", 0.5, 0.5, 0], ["Ir", "1d", 0.5, 0.5, 0.5], ["Ir", "2h", 0.5, 0.5, 0.2499], ["Ir", "4i", 0, 0.5, 0.124], ["Ir", "4i", 0, 0.5, 0.3745]], "relaxed_in": "r²SCAN", "starting_structure": "a calculated one from the Alexandria database"}, "ground_state": {"method": "r²SCAN", "program": "our DFT code", "energy_above_hull_meV_per_atom": 10, "magnetic_order": "antiferromagnetic"}, "run_times": {"this_property": ["Our DFT code, r²SCAN single point with Bader charges (32 atoms, 352 k-points, spin-polarised): 12 min on 16 vCPUs (Intel Xeon)."]}}